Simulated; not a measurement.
{"formula": "Hf2SnP", "space_group": "P6_3/mmc", "property": "optical response and colour of a metal", "method": {"name": "r²SCAN", "program": "dft", "known_error": "In our tests on 21 metals, its reflectance near 633 nm missed the measured one by 4 percentage points in the median, but by 19 to 28 in copper, TiN and AuAl₂, and in an earlier test by 38 in VN."}, "notes": ["The spectrum is that of independent particles, without local fields or spin–orbit coupling. The free electrons' damping isn't calculated, but taken as 0.1 eV. The transitions between bands are smeared by 0.1 eV, and their lifetimes, which would smooth peaks and dips, are left out.", "A reflectance is a flat surface's at normal incidence, and the colour is that of its mirror reflection in daylight. They and ε are means over polarisations. The film is free-standing and has that mean ε, and the sunlight is AM1.5G. The sphere is far smaller than the wavelength, and a value for a range is a mean over photon energy.", "The lowest plasmon is taken as the first energy at which ε₁ rises through zero with an ε₂ under 2, or under 5 if that zero is sharp. The strongest peak of energy loss can lie far higher. Over 8 eV ε₁ often grazes zero, so the plasmon can be many eV wide, and another zero could have counted. Its energy hasn't been tested against measurement.", "The remaining notes are on the crystal's structure and ground state.", "r²SCAN puts grey tin, the reference for Sn, about 0.1 eV per atom too far below white tin, the metal (against the real difference in Mehl et al., arXiv:2010.07168). So a metal's formation energy can be about 0.1 eV too high for each Sn atom, as our fit to measured intermetallics also finds, with a wide scatter. That changes its energy above the hull only where elemental Sn is a competing phase."], "values": {"unscreened_plasma_energy_of_free_electrons_eV": 4.26, "least_unscreened_plasma_energy_over_polarisations_eV": 4.08, "polarisation_of_plasmon_and_onset": "none, as they are those of the mean ε", "lowest_plasmon_eV": 17.86, "interband_onset_eV": null, "reflectance_percent": {"450 nm": 48, "550 nm": 49, "633 nm": 50, "650 nm": 51}, "permittivity_at_633_nm": {"ε1": 3.3, "ε2": 20}, "interband_ε2": {"0.5 eV": 36, "0.75 eV": 34, "1 eV": 26, "1.25 eV": 23, "1.5 eV": 22, "2 eV": 19, "3 eV": 16, "5 eV": 8.5}, "colour_CIELAB": {"L*": 76, "a*": 1, "b*": 1, "C*": 1}, "sunlight_absorbed_by_an_opaque_piece_percent": 46, "daylight_through_a_10_nm_film_percent": 25, "width_of_hyperbolic_range_eV": 0.0, "absorption_of_a_small_sphere_in_water_um2_per_um3": {"400 to 700 nm": 14, "700 to 1350 nm": 5.9}, "mean_interband_ε2_from_800_to_2500_nm": 27}, "structure": {"cell": {"a": 3.654, "c": 14.17}, "sites": [["Hf", "4f", "1/3", "2/3", 0.5997], ["Sn", "2c", "1/3", "2/3", 0.25], ["P", "2a", 0, 0, 0]], "relaxed_in": "r²SCAN", "starting_structure": "a calculated one, made by putting other elements into a structure from the Materials Project or the Crystallography Open Database and relaxing it with the learned potential PET-OMat"}, "ground_state": {"method": "r²SCAN", "program": "dft", "energy_above_hull_meV_per_atom": 55, "magnetic_order": "none"}, "notes_on_the_results": {"notes": ["The free electrons' plasma energy is 4.26 eV (4.4 across c and 4.1 along c). The mean ε₁ first rises through zero at 1.17 eV, but with an ε₂ of 25 that is too damped to count as a plasmon. The lowest zero that is sharp, or has little loss, is the plasmon at 17.86 eV.", "The mean ε₂ of the transitions between bands is already over 1 at 0.3 eV, the lowest energy that is looked at, so no onset is given. A clear window, in which it stays under 1 just above the plasmon, is looked for only where the plasmon lies under 5 eV.", "At 633 nm, depending on the polarisation, it reflects 54% across c and 44% along c, a contrast of 10 points.", "The absorption of a small sphere of it in water has no strong, clear peak between 0.5 and 5 eV, but rises to 60 μm² per μm³ by 5 eV. The sphere's plasmon needs ε₁ near −3.5 and a small ε₂.", "From 3.93 eV to 5.22 eV, ε₁ is negative for one polarisation and positive for another, and that is the widest of several such stretches. But to count as hyperbolic it has to be larger in size than ε₂ in both, and no such range is 0.05 eV wide. Within that stretch it comes nearest at 5.00 eV, where ε is −1.4 + 6.9i across c and 2.1 + 12i along c."]}, "run_times": {"this_property": ["r²SCAN single point with independent-particle optics (8 atoms, 432 k-points, 140 bands, k·p interpolation between the k-points): 86 s on 4 vCPUs (Intel Xeon)."]}}